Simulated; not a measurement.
{"formula": "SrCo2Ga", "space_group": "R-3m", "property": "electric field gradients and quadrupole couplings", "method": {"name": "r²SCAN", "program": "dft", "known_error": "In our tests on 74 crystals, none a known magnet or with a U, 83 quadrupole couplings lay typically 10% from the measured ones, but small ones can be far off, and in four salts with nearly degenerate d orbitals Fe's Mössbauer splittings were mostly 1.6 to 3 times too large."}, "notes": ["The gradients are for atoms at rest. Vzz is the tensor's principal value of largest size. A coupling is the size of eQVzz/h, for the isotope's tabulated quadrupole moment Q (Stone, IAEA, INDC(NDS)-0833, 2021).", "The gradients are those of the magnetic state, whose order, uneven filling of the orbitals or slight distortion can give a site a gradient or an asymmetry that the structure's symmetry forbids. Where it makes a site's atoms differ, the largest is given. An NQR line leaves out the hyperfine field of that order, which would split it.", "The remaining notes are on the crystal's structure and ground state.", "r²SCAN puts the magnetic metals Cr, Fe and Co too low in energy beside many of their compounds, so one that has been made can seem unstable, most of all where that element is among its competing phases.", "r²SCAN can give a metal moments that are too large, or that the real one lacks, and can choose the wrong order."], "caution": "Some of these results are doubtful; see the notes after them.", "structure": {"cell": {"a": 4.164, "c": 16.25}, "sites": [["Sr", "3a", 0, 0, 0], ["Co", "6c", 0, 0, 0.1785], ["Ga", "3b", 0, 0, 0.5]], "relaxed_in": "r²SCAN", "starting_structure": "a calculated one from the Alexandria database"}, "values": {"sites": {"Sr": {"Vzz_1e21_V_per_m2": -11.2, "asymmetry": 0.0, "isotope": "87Sr", "quadrupole_coupling_size_MHz": 82.7, "highest_NQR_line_MHz": 13.8}, "Co": {"Vzz_1e21_V_per_m2": 2.15, "asymmetry": 0.0, "isotope": "59Co", "quadrupole_coupling_size_MHz": 21.8, "highest_NQR_line_MHz": 4.67}, "Ga": {"Vzz_1e21_V_per_m2": 14.6, "asymmetry": 0.0, "Vzz_axis": "along c", "isotope": "69Ga", "quadrupole_coupling_size_MHz": 60.5, "highest_NQR_line_MHz": 30.3}}}, "ground_state": {"method": "r²SCAN", "program": "dft", "energy_above_hull_meV_per_atom": 112, "magnetic_order": "antiferromagnetic"}, "notes_on_the_results": {"notes": ["By Löwdin's projections, Ga's p orbital along the axis of Vzz holds 0.87 electrons, and the two across it 0.99 each on average. These counts move charge from anions to cations, so they compare only between sites with like neighbours, and to about 0.03 electron. In our tests an imbalance of under 0.2 electron followed the gradient poorly.", "At Sr and Co, a coarser mesh of k-points may change the gradient by up to a quarter, or by 0.04 × 10²¹ V/m² where it is small."]}, "run_times": {"this_property": ["r²SCAN single point with electric field gradients, 2 runs (8 atoms, spin-polarised): 41 s (1,250 k-points) and 94 s (2,646 k-points) on 16 vCPUs (Intel Xeon).", "r²SCAN single point (8 atoms, 1,352 k-points, spin-polarised): 45 s on 16 vCPUs (Intel Xeon).", "Together these used 48 vCPU-minutes."]}}